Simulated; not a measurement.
{"formula": "PbZrO3", "space_group": "P4mm", "property": "second-order optical susceptibility", "method": {"name": "r²SCAN perturbation theory to third order, for the electrons at low frequency with the ions held", "program": "The DFT code, with our own scripts for the figures over directions", "known_error": "In our tests on 17 crystals with gaps over 1.5 eV in r²SCAN, a main entry was typically 15% from the one measured with infrared light and at worst 3 times it, in NaNO₂, and small entries were far rougher."}, "notes": ["The response has local fields but no excitons, and keeps r²SCAN's own gap, which is about 2.6 eV on its k-mesh, though a mesh can miss the band edges.", "d is half of χ⁽²⁾, in Voigt's notation with x, y and z along a, b and c. Symmetry, and Kleinman's at low frequency, gives the entries that aren't listed, and all change sign in the inverted crystal.", "A powder's d is Kurtz and Perry's root mean square over orientations, which ignores phase matching. The largest d is a size, without its sign.", "Where a cation has a lone pair, as Pb, Bi and Sn can, r²SCAN can greatly overstate the polar distortion, as it did in PbTiO₃ and Sn₂P₂S₆.", "The tests that give the known error had no compound of Pb.", "The values leave out spin–orbit coupling.", "The remaining notes are on the crystal's structure and ground state.", "The gap in r²SCAN is typically 20 to 30% too narrow, by our tests.", "With spin–orbit coupling a gap in r²SCAN is usually too narrow, so it needn't be nearer the real one than the gap without."], "caution": "Some of these results are doubtful; see the notes after them.", "structure": {"cell": {"a": 4.134, "c": 4.281}, "sites": [["Pb", "1a", 0, 0, 0], ["Zr", "1b", 0.5, 0.5, 0.4279], ["O", "1b", 0.5, 0.5, 0.8878], ["O", "2c", 0.5, 0, 0.3483]], "relaxed_in": "r²SCAN", "starting_structure": "a calculated one from the Open Quantum Materials Database"}, "values": {"powder_d_pm_per_V": 6.06, "largest_d_with_pump_and_harmonic_polarised_alike_pm_per_V": 7.17, "light_polarised_for_that_d": "at θ = 54° from z, at any φ", "d_pm_per_V": {"d31": -6.06, "d33": -0.88}, "refractive_indices_for_light_polarised": {"across c": 2.375, "along c": 2.314}, "miller_ratio_pm_per_V": 0.065}, "measured": ["Measured on PbZrO3 (Pbam): refractive index 2.2 (at 589 nm, greatest principal value).", "Measured on PbZrO3 (Pbam): refractive index 2.16 (at 589 nm, least principal value)."], "ground_state": {"method": "r²SCAN", "program": "dft", "energy_above_hull_meV_per_atom": 48, "magnetic_order": "none"}, "notes_on_the_results": {"notes": ["Miller's ratio is the powder's d over the cube of the mean linear susceptibility. The run bounds its own numerical error at 0.01 pm/V in an entry of d.", "A vibration at Γ is imaginary, at 63i cm⁻¹, so in r²SCAN the crystal would distort, unless zero-point motion or heat holds it. The values are for the structure as it stands.", "The remaining notes are on the crystal's structure and ground state.", "Another structure of this formula, a measured one (COD 2003071) in space group Pbam, lies 14 meV per atom below the crystal."]}, "run_times": {"this_property": ["r²SCAN DFPT Raman tensors and χ⁽²⁾ with their ground state (5 atoms, 4×4×4 k-mesh, 8×8×8 k-mesh for the density and further k-points of its own for the field's response): 41 s on 16 vCPUs (AMD EPYC)."]}}